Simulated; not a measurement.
{"formula": "Na3AgH4", "space_group": "Pmn2_1", "property": "band gap", "method": {"name": "HSE06, without phonons or spin–orbit coupling, but for the values that name the coupling", "program": "dft", "known_error": "In our tests on 80 compounds of Cu or Ag, HSE06 missed the measured gap by 0.35 eV on average, and was usually too narrow."}, "structure": {"cell": {"a": 7.009, "b": 6.101, "c": 5.585}, "sites": [["Na", "2a", 0, 0.1267, 0], ["Na", "4b", 0.2453, 0.3253, 0.4985], ["Ag", "2a", 0, 0.8136, 0.4972], ["H", "2a", 0, 0.1043, 0.5884], ["H", "2a", 0, 0.8023, 0.1703], ["H", "4b", 0.2228, 0.684, 0.5931]], "relaxed_in": "r²SCAN", "starting_structure": "a calculated one from the Alexandria database"}, "values": {"band_gap_eV": 3.55, "gap_type": "direct", "valence_top_at": "Γ", "conduction_bottom_at": "Γ", "least_direct_gap_eV": 3.55, "band_gap_with_spin_orbit_eV": 3.54}, "ground_state": {"method": "r²SCAN", "program": "dft", "energy_above_hull_meV_per_atom": 42, "band_gap_eV": 2.96, "magnetic_order": "none"}, "notes_on_the_results": {"notes": ["The gap with spin–orbit coupling is HSE06's, less the 0.01 eV that the coupling takes from the gap in r²SCAN on this structure."]}, "run_times": {"this_property": ["HSE06 single point with band energies (16 atoms, 54 k-points, bands at 6 k-points): 38 s on 16 vCPUs (Intel Xeon).", "r²SCAN+SOC single point with band energies (16 atoms, 48 k-points, with a search for the band edges over many further k-points): 35 s on 16 vCPUs (Intel Xeon).", "Together these used 19 vCPU-minutes.", "Of these, the runs added for a study of the band edges with spin–orbit coupling (methods run: r²SCAN+SOC) used 9.3 vCPU-minutes.", "A calculation may also rest on runs that weren't added for it."]}}